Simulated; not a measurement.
{"film": "amorphous In–Ga–Zn oxide (In:Ga:Zn = 3:2:1)", "defect": "one added H", "method": "Plane-wave PAW DFT in VASP 6.6.1, with the potentials In_d, Ga_d_GW, Zn, O and H, at 450 eV, in a periodic amorphous cell of about 72 metal atoms, made self-consistent at the one k-point (¼, ¼, ¼). Each run begins with a rough one in PBEsol, which in a charged cell gives a BRMIX warning, as it starts from neutral atoms. Every run is a single point at a structure that r²SCAN relaxed in our DFT code, in a cell that a learned potential had quenched. A defect's structure is a minimum from a search about one site. It needn't be the lowest there, nor its charge the stable one. The cell has one defect for about 100 O, and a uniform background cancels any charge. Its O are matched to the perfect film's by the least movement, which also names any vacant site, and a distance from the defect is from the nearest of that site and its H. r²SCAN and LAK are meta-GGAs, and HSE06 is a screened hybrid. A quadrupole coupling, as NMR sees it, is C_Q = eQV_zz/h, where V_zz is the largest principal value in size of the electric field gradient at the nucleus, with the atoms at rest and no spin. η is that tensor's asymmetry, from 0 to 1, and near 1 the sign of C_Q means little. Q is 2.85783 for ²H, −25.58 for ¹⁷O, 772 for ¹¹⁵In, 107 for ⁷¹Ga and 122 for ⁶⁷Zn, in mb (Pyykkö, Mol. Phys. 116, 1328, 2018), the last good to 8%. The cores are frozen, so their polarisation is left out. The atoms described are any H, any hydroxyl's O, the nearest metal to any H on metal and, where electrons are trapped, the nearby metal or pair of metals whose spheres gain most s electrons in r²SCAN. Beside an H, those must also match the metals that hold the electrons in our DFT code. If that leaves no O or no metal, the most changed one is added, which is that within 4 Å whose 1s level the defect moves most, up or down. In, Ga and Zn count as bonded to O within 2.65, 2.35 and 2.5 Å, and to H within 2.45, 2.2 and 2.25, and H to O within 1.3.", "film's_making": "The film is modelled by 8 cubic, periodic and stoichiometric cells of 174 atoms, with no surface and no hydrogen of their own. A learned potential cooled each from a melt, at 10 K/ps from 1,900 to 700 K, at no pressure. r²SCAN relaxed the cells to zero pressure, though a cube keeps a shear stress of about 1 GPa, and aged them: it put a vacancy (neutral, and +2) or a proton at each O, or a hydride beside each metal atom, relaxed, undid that and relaxed again, and kept any form that was over 0.04 eV lower with no O–O or metal–metal bond. A wider search can still find lower ones. A sputtered or ALD film isn't made so, and its structure may differ.", "known_errors": "Against PySCF's r²SCAN with all electrons in 11 small molecules, the gradients at In, Ga and Zn were on average 10 to 12% too small with the usual potentials, and 2 to 4% with semicore ones, which free the next s and p shells. With either they were about 4% too small at O, and 3% too large at H. In four cells of amorphous InGaZnO₄, semicore potentials raised In's by 10%, Ga's by 9% and Zn's by 4%. No value here is corrected for that. In five defects' cells with the usual potentials, a cutoff of 600 eV or four k-points moved an element's in r²SCAN by under 1% on average. No larger cell was tried, and no second code has repeated a film.", "lab_check": "Against seven measured couplings of Zn, Ga and O in crystalline oxides and hydroxides, r²SCAN's median miss was 20%, which misses our bar of 15%, LAK's 20% and HSE06's 18%. r²SCAN's were 20 to 26% too small at three Ga, 43% at the one Zn, and up to 17% too large at three O. With semicore potentials, which we tried afterwards, its median miss was 18%. We found none at In or H, or in a film.", "series": "Quadrupole couplings: added H atoms in amorphous In–Ga–Zn oxide (In:Ga:Zn = 3:2:1)", "cell": {"name": "cell 5, site 73", "atoms_with_no_defect": "In36 Ga24 Zn12 O102", "side_Å": 12.98, "film's_density_g/cm³": 6.15}, "charge": "+1", "hydrogen_is": "a hydroxyl", "atoms_within_4_Å_of_the_defect_or_described_below,_by_their_numbers_in_this_cell,_xyz_in_Å": "H 174: 0.00 0.00 0.00; O 146: 0.34 0.58 0.71; O 105: -1.62 -1.05 -1.10; Ga 53: 2.25 0.80 0.53; O 167: 1.27 -2.10 -0.57; Zn 62: -2.01 1.01 -1.45; In 35: -0.85 -0.21 2.55; Ga 37: -0.44 -2.52 -1.11; O 93: 2.71 0.73 -1.28; In 1: 0.23 3.16 0.48; O 148: 0.57 -1.73 2.68; O 97: -1.57 2.79 -0.57; In 32: 2.01 -2.43 1.32; O 101: -2.39 1.21 2.14; O 73: 0.96 3.00 -1.47; O 164: 2.15 2.49 1.28; O 117: -2.55 -1.41 2.06; O 133: 3.33 -0.48 1.20; Ga 42: 1.94 1.83 -2.50; O 142: 0.82 0.99 -3.68; O 134: -3.75 0.97 -0.47; Zn 70: -3.82 -0.27 1.07", "nuclei": [{"nucleus": "²H of atom 174", "is": "a hydroxyl's H", "neighbours_(and_how_many_O_each_metal_has)": "nearest O at 0.973 and 2.23 Å; its O has Ga at 1.93 Å (4 O), In at 2.33 Å (6 O), In at 2.60 Å (6 O)", "C_Q_MHz": {"r²SCAN": 0.278, "LAK": 0.278, "HSE06": 0.279}, "η": {"r²SCAN": 0.04, "LAK": 0.04, "HSE06": 0.04}}, {"nucleus": "¹⁷O of atom 146", "is": "a hydroxyl's O", "neighbours_(and_how_many_O_each_metal_has)": "Ga at 1.93 Å (4 O), In at 2.33 Å (6 O), In at 2.60 Å (6 O); H at 0.973 Å", "from_the_defect_Å": 0.97, "in_the_perfect_film": "Ga at 1.86 Å (4 O), In at 2.11 Å (5 O), In at 2.20 Å (6 O)", "moved_from_there_Å": 0.3, "in_the_perfect_film_in_r²SCAN": {"C_Q_MHz": 4.34, "η": 0.57}, "C_Q_MHz": {"r²SCAN": -5.93, "LAK": -6.16, "HSE06": -5.96}, "η": {"r²SCAN": 0.77, "LAK": 0.7, "HSE06": 0.79}}, {"nucleus": "⁷¹Ga of atom 53", "is": "the most changed metal within 4 Å", "neighbours": "O at 1.80, 1.85, 1.87 and 1.93 Å; nearest metal In at 3.11 Å", "from_the_defect_Å": 2.45, "in_the_perfect_film": "O at 1.82, 1.86, 1.89 and 1.89 Å; nearest metal In at 2.96 Å", "moved_from_there_Å": 0.07, "in_the_perfect_film_in_r²SCAN": {"C_Q_MHz": -20.5, "η": 0.04}, "C_Q_MHz": {"r²SCAN": -21.6, "LAK": -21.6, "HSE06": -22.6}, "η": {"r²SCAN": 0.76, "LAK": 0.77, "HSE06": 0.75}}], "other_atoms_within_4_Å": {"columns": "the atom (and its neighbours), its distance from the defect in Å, C_Q in MHz in the perfect film in r²SCAN, the same here in r²SCAN, LAK and HSE06, and η here in r²SCAN", "rows": ["O 105 (Ga2Zn) 2.23 5.71 5.93 5.50 6.14 0.18", "O 167 (InGaZn) 2.52 5.43 4.89 4.52 5.07 0.84", "Zn 62 (4 O) 2.68 22.8 22.2 22.6 22.4 0.84", "In 35 (6 O, was 5 O) 2.69 223 285 286 300 0.80", "Ga 37 (4 O) 2.79 15.1 8.8 8.7 9.3 0.64", "O 93 (InGa2) 3.09 5.51 5.46 5.03 5.73 0.38", "In 1 (6 O) 3.21 131 334 331 350 0.08", "O 148 (In3) 3.23 4.70 4.41 3.92 4.78 0.16", "O 97 (In3Zn) 3.25 -2.40 -2.39 -2.32 -2.38 0.91", "In 32 (5 O) 3.42 -315 -296 -294 -315 0.15", "O 101 (In3Zn2) 3.43 -2.88 -3.20 -2.99 -3.39 0.19", "O 73 (In2Ga) 3.47 5.15 5.33 4.98 5.58 0.43", "O 164 (In3Ga) 3.53 3.12 3.79 3.44 4.05 0.33", "O 117 (In2GaZn) 3.57 -2.74 -2.69 -2.49 -2.84 0.14", "O 133 (In2Ga) 3.57 5.39 5.42 5.10 5.67 0.22", "Ga 42 (4 O) 3.65 13.4 12.8 12.8 13.1 0.64", "O 142 (Ga3) 3.90 5.18 4.96 4.62 5.16 0.32", "O 134 (In2Zn2) 3.90 -1.81 -1.55 -1.47 -1.62 0.64", "Zn 70 (5 O) 3.97 -12.2 -14.4 -14.6 -14.7 0.71"]}, "run_times": ["r²SCAN ground state, with core levels and field gradients, in VASP, 2 runs (174 to 175 atoms): 596 to 805 s each on 16 vCPUs (AMD EPYC, Intel Xeon).", "LAK ground state, with core levels and field gradients, in VASP (175 atoms): 898 s on 16 vCPUs (AMD EPYC).", "HSE06 ground state, with core levels and field gradients, in VASP (175 atoms): 3,097 s on 16 vCPUs (Intel Xeon)."]}